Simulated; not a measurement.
{"step": "Hf(NH2)I4* → HfI4* + NH2*", "face": "HfN(100)", "about": "Part of a network of reactions for the thermal atomic layer deposition of HfN on itself. The slab was cut from the crystal at rev-vdW-DF2's lattice (a = 4.529 Å), and is 6.9 Å thick, with its lowest 50% of atoms held and Hf and N outermost. In rev-vdW-DF2 it had the lowest surface energy of 6 endings with the film's own formula, of 6 low-index faces that aren't polar, each in its smallest cell. In rev-vdW-DF2's tests of this slab with Cl, CO and an adatom, a finer k-mesh than the energies' moved an energy of adsorption by up to 0.02 eV (1.1%), a wider cell (where the site was the same) by 0.01 eV (0.6%), and more held layers by 0.07 eV (3.0%), where the percentages are of those energies' mean size. Its low work function can bring the program's warning of density in the vacuum, but 7.5 Å more vacuum moved the energies of NH₃, NH₂ and Br by at most 0.001 eV (0.1% of their binding). Vibrations are taken on a rigid slab, so by the reduced mass the stretch of a bond to one of its N, other than H's, can be a quarter or more too low.", "method": "Plane-wave PAW DFT in our DFT code. rev-vdW-DF2 made the structures and vibrations, from starts that learned potentials proposed, and r²SCAN+rVV10, optB88-vdW and RPBE are single points on those structures. optB88-vdW is close kin to rev-vdW-DF2, so their agreement shows little, and RPBE has no dispersion, so it binds large fragments too weakly. A star marks what is adsorbed. Each fragment is alone in its cell on a clean face, where a film that grows is crowded and rough. Energies are electronic, with no zero-point energy unless they say so. The slab is Hf40N40, with its lowest 40 atoms held, in a cell of 1.03 nm² by 25 Å, with a dipole correction. Its k-mesh is 2×2 shifted for structures and 3×3 for energies, which are extrapolated from a Gaussian smearing of 0.2 eV. Each energy had a search for lower electronic states. rev-vdW-DF2's also tested for a magnet, and the other methods have spin only where it found one. Wavenumbers are with the slab held still, so by the reduced mass the stretch of a bond to one of its atoms is too low, by up to about half where that atom is much the lighter. Reactants and products are each at their lowest found, and apart, from runs that aren't among those timed here. For a metal complex that any cycle doses, a whole silane, H2, O2, O3 and N2O, that is only among the forms in which it lands from the gas. Atoms count as bonded within 1.22 times the sum of their covalent radii plus 0.1 Å, and hollows of different stacking aren't told apart.", "search": "The learned potential PET-MAD began 18 scans and 40 guesses with the bonds half made, and refined the lowest, which it also tried at 24 other places. Another learned potential climbed from 32 copies of the lowest tops. DFT tried 1 of the lowest paths, and a lower one may exist. Moves between sites and conformers are taken to be faster than the step. One calculator jumped between all these structures, which is the likely cause of any warning on its trajectory's energy.", "known_errors": ["Against 15 barriers of small molecules on Ru, Rh, Ir and NiAl, derived from measurements (three are those of functionals that match molecular beams, one of them RPBE), the mean absolute error was 0.41 eV (46% of the mean size) in rev-vdW-DF2, 0.50 (55%) in r²SCAN+rVV10, 0.35 (39%) in optB88-vdW and 0.16 (18%) in RPBE. On average rev-vdW-DF2 put the 7 from the gas 0.56 eV (77%) too low, the 5 splittings on the surface 0.29 eV (31%) too low and the 3 recombinations 0.28 eV (22%) too high. In rev-vdW-DF2, 29 differences between them of over 0.2 eV (0.87 on average) were 58% off, and 86% had the right sign. So rev-vdW-DF2 missed our pass mark (0.2 eV and 25%, with differences under 50% off and 85% right in sign). RPBE met it. Trends between faces are barely tested. No measured case had a halogen, a precursor or a large ligand, or was on Mo or a silicide.", "In all 26 whole reactions that were checked against tabulated enthalpies (of metal halides, carbonyls and RuO₄), all four methods put the way from the gaseous precursor to the film too far uphill, by a mean 1.6 to 1.9 eV a molecule (47% to 57% of the mean size). Their spread doesn't show this error, and how it's shared among the steps is unknown.", "A random 162 steps were searched again on PET-MAD alone, about three times as hard and from another seed. In rev-vdW-DF2 its top was over 0.1 eV lower (about 14% of a typical barrier) in 24, and that much higher in 11. Only 10 of the lower ones were converged saddles that lead to the products, and those were at most 0.5 eV lower.", "As a test of the program alone, VASP made r²SCAN+rVV10 single points on the same structures for 1099 steps of smaller fragments without spin. Its barriers differed from our DFT code's by a mean 0.004 eV (0.6% of their mean size), and by at most 0.03."], "outcome": "The top is a saddle that was converged on DFT's forces, with a negative curvature along its mode. DFT relaxations from its two sides gave the structures before and after it. Those could stop at 0.05 eV/Å, so either may be a shelf and no true minimum.", "top_above_the_reactants_eV": {"rev-vdW-DF2": 1.01, "r²SCAN+rVV10": 1.08, "optB88-vdW": 1.0, "RPBE": 1.06, "range": "0.08 eV, 8% of their mean size (0.08 eV without RPBE)"}, "reaction_energy_eV": {"rev-vdW-DF2": -0.08, "r²SCAN+rVV10": -0.12, "optB88-vdW": -0.09, "RPBE": 0.14, "range": "0.26 eV, 242% of their mean size (0.04 eV without RPBE)", "signs": "differ, but only by RPBE's"}, "rates": {"about": "By transition-state theory, at kT/h over the highest in free energy of the top and the two sides, with no tunnelling, diffusion or count of equivalent paths. Where two fragments meet, a constant is per site, and is to be multiplied by both coverages. The adsorbate's atoms vibrate harmonically on a rigid slab, with imaginary modes and those under 50 cm⁻¹ raised to that, which understates the entropy of what is loosely bound.", "°C": [200, 300, 400], "forward": {"rev-vdW-DF2_zero_point_change_to_the_top_eV": -0.01, "rev-vdW-DF2_prefactor_over_the_top_at_300_°C_per_s": "3.6e+12", "log10_rate_constant_per_s": {"rev-vdW-DF2": [1.9, 3.7, 5.1], "r²SCAN+rVV10": [1.1, 3.2, 4.6], "optB88-vdW": [2.0, 3.9, 5.2], "RPBE": [1.3, 3.3, 4.7], "range": [0.9, 0.7, 0.6], "range_without_RPBE": [0.9, 0.7, 0.6]}}, "backward": {"rev-vdW-DF2_zero_point_change_to_the_top_eV": -0.01, "rev-vdW-DF2_prefactor_over_the_top_at_300_°C_per_s": "7.5e+12", "log10_rate_constant_per_s": {"rev-vdW-DF2": [1.3, 3.4, 4.8], "r²SCAN+rVV10": [0.2, 2.4, 4.0], "optB88-vdW": [1.4, 3.4, 4.8], "RPBE": [3.2, 4.9, 6.1], "range": [3.0, 2.5, 2.1], "range_without_RPBE": [1.2, 1.0, 0.8]}}}, "in_rev-vdW-DF2": {"apart": {"Hf(NH2)I4*": "Hf to 4 Hf and 1 N; I to 1 Hf (×3); N to 1 Hf", "HfI4*": "Hf to 4 Hf and 1 N; I to 1 Hf (×4)", "NH2*": "N to 2 Hf"}, "along_the_path": {"before": {"eV_against_the_top_on_the_structures_mesh": -1.02, "parting_Hf1–N6_Å": 2.2, "bonded": "Hf to 4 Hf and 1 N; I to 1 Hf (×3); N to 1 Hf"}, "top": {"eV_against_the_top_on_the_structures_mesh": 0.0, "parting_Hf1–N6_Å": 2.95, "bonded": "Hf to 4 Hf and 1 N; I to 1 Hf (×3); N to 2 Hf"}, "after": {"eV_against_the_top_on_the_structures_mesh": -0.37, "parting_Hf1–N6_Å": 4.12, "bonded": "Hf to 4 Hf and 1 N; I to 1 Hf (×4); N to 2 Hf"}}, "at_the_top": {"bonds_to_the_slab_Å": {"Hf1–N(s)": [2.29], "Hf1–Hf(s)": [3.11, 3.3, 3.35, 3.49], "I2–Hf(s)": [2.93], "I3–Hf(s)": [2.89], "I5–Hf(s)": [2.92], "N6–Hf(s)": [2.24, 2.68]}, "own_bonds_Å": {"Hf1–I2": 2.89, "Hf1–I3": 2.93, "Hf1–I4": 2.83, "Hf1–I5": 2.92, "N6–H7": 1.03, "N6–H8": 1.03}, "bader_charge_e": -1.29, "bader_charges_e": {"Hf1": 1.62, "I2": -0.57, "I3": -0.57, "I4": -0.58, "I5": -0.57, "N6": -1.3, "H7": 0.34, "H8": 0.34}, "work_function_eV": {"clean": 2.87, "with_it": 4.52}, "d_band_centre_of_the_bonded_atoms_when_clean_eV": 1.44, "largest_move_of_a_slab_atom_Å": 0.2, "wavenumbers_cm-1": "177i 28 30 32 42 66 70 74 86 97 103 110 120 135 138 162 220 426 524 725 745 1494 3328 3409", "structure_Å": "Hf1 0.00 0.00 2.38; I2 2.57 -1.20 2.94; I3 1.38 2.54 2.83; I4 -1.05 0.55 4.96; I5 -1.10 -2.67 2.82; N6 -2.87 0.44 1.91; H7 -3.10 1.16 2.60; H8 -2.83 -0.44 2.43; Hf(s) 1.28 1.98 0.00; Hf(s) 2.34 -1.07 0.02; Hf(s) -1.78 0.95 0.02; Hf(s) -0.72 -2.13 -0.03; N(s) 0.28 -0.08 0.11; Hf(s) -4.69 -0.04 0.00"}}, "run_times": ["a search for a fragment's poses with the learned potential PET-MAD (88 atoms): 290 s on 16 vCPUs (Intel Xeon).", "a search for a step's saddles with the learned potential PET-MAD (88 atoms): 526 s on 16 vCPUs (Intel Xeon).", "rev-vdW-DF2 search for a saddle and its ends in our DFT code, with the learned potential PET-MAD choosing the steps (88 atoms): 869 s on 16 vCPUs (AMD EPYC).", "rev-vdW-DF2 relaxation of a slab in our DFT code (80 atoms): 41 s on 16 vCPUs (AMD EPYC).", "rev-vdW-DF2 single point on a slab in our DFT code, with a search for lower electronic states, 3 runs (80 to 88 atoms): 50 to 641 s each on 16 vCPUs (AMD EPYC, Intel Xeon).", "r²SCAN+rVV10 single point on a slab in our DFT code, with a search for lower electronic states, 2 runs (80 to 88 atoms): 185 to 643 s each on 16 vCPUs (AMD EPYC, Intel Xeon).", "optB88-vdW single point on a slab in our DFT code, with a search for lower electronic states, 2 runs (80 to 88 atoms): 68 to 93 s each on 16 vCPUs (AMD EPYC).", "RPBE single point on a slab in our DFT code, with a search for lower electronic states, 2 runs (80 to 88 atoms): 60 to 220 s each on 16 vCPUs (AMD EPYC, Intel Xeon).", "searches for saddles and their ends with a learned potential, and not DFT (88 atoms): 22 s on one shared H100.", "rev-vdW-DF2 force constants of an adsorbate by finite differences in our DFT code, 2 runs (88 atoms): 456 to 503 s each on 16 vCPUs (AMD EPYC)."]}